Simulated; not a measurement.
{"formula": "NaFeF4", "space_group": "P2_1/c", "property": "band gap and magnetic moments under pressure", "method": {"name": "r²SCAN+U (U = 2.5 eV on Fe), from cells of slightly less and more volume with the shape and atoms relaxed, at 0 K", "program": "dft", "known_error": "In our tests of r²SCAN on nine mostly stiff crystals without moments, the gap's dE/d ln V was on average 1.0 eV from the measured one and its dE/dP 7 meV per GPa, though a soft crystal's error per GPa can be many times that, and those tests say nothing of a magnet's slopes."}, "notes": ["The remaining notes are on the crystal's structure and ground state.", "In our tests on five chlorides and bromides, the gap in r²SCAN with a U was up to 1.5 eV too narrow. We have tested no fluoride, whose gap may be several eV too narrow.", "r²SCAN+U can choose the wrong magnetic order, or give one to a crystal that really has none."], "caution": "Some of these results are doubtful; see the notes after them.", "structure": {"cell": {"a": 7.851, "b": 5.309, "c": 7.512, "beta": 101.17}, "sites": [["Na", "4e", 0.1368, 0.2181, 0.3887], ["Fe", "4e", 0.3276, 0.7411, 0.1993], ["F", "4e", 0.1263, 0.538, 0.1857], ["F", "4e", 0.1872, 0.0217, 0.124], ["F", "4e", 0.3323, 0.6408, 0.9494], ["F", "4e", 0.4595, 0.0625, 0.7949]], "relaxed_in": "r²SCAN+U (U = 2.5 eV on Fe)", "starting_structure": "a measured one from the Crystallography Open Database"}, "values": {"gap_slope_with_pressure_meV_per_GPa": -11.4, "gap_slope_with_log_volume_eV": 0.45, "least_direct_gap_slope_with_log_volume_eV": 0.52, "log_moment_slope_with_log_volume": -0.03, "hydrostatic_bulk_modulus_GPa": 39.4}, "ground_state": {"method": "r²SCAN+U", "program": "dft", "energy_above_hull_meV_per_atom": 0, "band_gap_eV": 3.82, "magnetic_order": "antiferromagnetic"}, "notes_on_the_results": {"notes": ["With 2% less and more volume (steps of 0.02 in ln V), and the shape and atoms relaxed, in the same magnetic order, the pressure changes by +0.83 and −0.75 GPa, which is a bulk modulus of 39.4 GPa. Each 1% of volume changes a by 0.56%, b by 0.28% and c by 0.25%, and the angles too.", "The r²SCAN+U gap changes by −11 meV when squeezed and by +7 meV when stretched, so dE/d ln V is 0.45 eV and dE/dP is −11.4 meV per GPa.", "The least direct gap changes by −12 meV when squeezed and by +9 meV when stretched, so its dE/d ln V is 0.52 eV and its dE/dP is −13.3 meV per GPa.", "The integral of the spin density's size, which is 0.80 μB per atom, changes by +0.05% when squeezed and by −0.06% when stretched, so d ln m/d ln V is −0.03.", "In this method a strain lowers the structure's energy, so it is mechanically unstable, and these results are for it with its symmetry kept.", "A slope of under 1 eV in the volume is within the method's error, so even its sign is unsure."]}, "run_times": {"this_property": ["r²SCAN+U relaxation in a fixed cell, 9 runs (24 atoms, 120 k-points, spin-polarised): from 36 s (1 step) to 95 s (6 steps) on 16 vCPUs (AMD EPYC), summing to 10 min.", "r²SCAN+U single point with band energies, 3 runs (24 atoms, 120 k-points, spin-polarised): from 31 s (bands at 70 k-points) to 45 s (bands at 76 k-points) on 16 vCPUs (AMD EPYC), summing to 1.8 min.", "Together these used 3.2 vCPU-hours."]}}